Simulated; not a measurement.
{"formula": "BaMg3TiN4", "space_group": "Cm", "property": "point defect", "of": {"defect": "Ba vacancy"}, "method": {"name": "HSE06 supercell at one k-point, with the atoms held where r²SCAN left them after a search in PBEsol, and corrected for its size", "program": "VASP 6.6.1, with our DFT code for the band gap and the permittivities, and pydefect 0.10.1 for the correction", "known_error": "This sort of defect wasn't checked systematically, but donors' levels deeper than 0.1 eV were 0.3 eV from measured ones on average, and anion vacancies' 0.5 eV; it binds localised holes less deeply than our study in r²SCAN, by up to 2 eV in the widest gaps."}, "notes": ["Charges from +4 to −2 were calculated, in a supercell of 72 atoms whose images lie 11.0 Å apart. There, at one mean-value k-point, away from Γ, VASP relaxed 36 defect structures with PBEsol, and then, with r²SCAN, the best at each charge that the defect held. A relaxation stops, often at its first step in the second functional, once it is predicted to gain under 4 meV more in the first or 8 meV in the second, and that gain is counted. One that runs out of steps may have up to 50 meV left. The size correction (after Kumagai and Oba) uses a static permittivity of 14.8 to 17.2 by axis.", "At a charge of 0 or above, the vacancy's holes can bond the anions around it in many ways. So further starting structures brought those anions together, or moved one towards the empty site. The most promising new structures, if any, were also relaxed in r²SCAN, and count where it finds them clearly lower. A still lower one isn't ruled out.", "Only the nearest neighbours are listed, so longer bonds may be left out.", "The remaining notes are on the crystal's structure and ground state.", "The gap in r²SCAN is typically 20 to 30% too narrow, by our tests."], "caution": "Some of these results are doubtful; see the notes after them.", "structure": {"cell": {"a": 11.807, "b": 3.516, "c": 8.434, "beta": 134.28}, "sites": [["Ba", "2a", 0, 0, 0], ["Mg", "2a", 0.1848, 0, 0.5553], ["Mg", "2a", 0.3748, 0, 0.1948], ["Mg", "2a", 0.651, 0, 0.8303], ["Ti", "2a", 0.8204, 0, 0.4572], ["N", "2a", 0.2541, 0, 0.8546], ["N", "2a", 0.4044, 0, 0.6183], ["N", "2a", 0.62, 0, 0.3696], ["N", "2a", 0.7781, 0, 0.1967]], "relaxed_in": "r²SCAN", "starting_structure": "a calculated one, made by putting other elements into a structure from the Materials Project or the Crystallography Open Database and relaxing it with the learned potential PET-OMat"}, "values": {"host_band_gap_eV": 3.33, "stable_charges": null, "transition_levels": [{"charges": "+2/+1", "above_valence_band_eV": null, "below_conduction_band_eV": null}, {"charges": "+1/-1", "above_valence_band_eV": null, "below_conduction_band_eV": null}, {"charges": "-1/-2", "above_valence_band_eV": 0.95, "below_conduction_band_eV": 2.38}]}, "ground_state": {"method": "r²SCAN", "program": "our DFT code", "energy_above_hull_meV_per_atom": 0, "magnetic_order": "none"}, "notes_on_the_results": {"notes": ["VASP then ran HSE06 on four of the defect's structures and on the perfect cell, with the atoms held. Those are the states that were stable in r²SCAN or might become so, and the hybrid hasn't tested any other charge. The valence-band top is the perfect cell's highest level, moved by r²SCAN's step from its k-point to the true top, and the gap of 3.3 eV is HSE06's by our DFT code.", "As the Fermi level rises through the gap, the defect's charge seems to go from +2 to +1, then −1, then −2. (+2/+1) isn't settled, and came out 0.35 eV above the valence-band top and 2.98 eV below the conduction-band bottom. (+1/−1) isn't settled: at a charge of 0, a further hole may well be held like the one before it, but this method can't show by how much. Whatever that state's energy, the charges +1 and −1 cross 0.43 eV above the valence-band top and 2.90 eV below the conduction-band bottom, so the acceptor level is at least that deep. The charge of +1 may not be stable at all, since the state at a charge of 0 may lie lower. (−1/−2) lies 0.95 eV above the valence-band top and 2.38 eV below the conduction-band bottom.", "Counting from the valence-band top, the study from r²SCAN's energies, in the same gap, has (+2/+1) at 0.11 eV; (+1/−1) unsettled at 0.26 eV; (−1/−2) at 0.91 eV. That study's energy at a charge of −1 isn't plain r²SCAN's, whose self-interaction tends to spread a carrier. The trapped hole's energy is taken from its orbital, as calculated in the same structure without that carrier. Not all of that study's levels are settled.", "At a charge of −2, its 8 nearest N (at first 2.84 to 3.11 Å away) move about 0.1 Å outwards, its 7 nearest Mg (at first 3.29 to 3.45 Å away) move about 0.05 Å inwards, and its 3 nearest Ti (at first 3.45 Å away) move about 0.05 Å inwards. At a charge of −1, with one unpaired electron and 71% of the atoms' spin on one N, its 8 nearest N (at first 2.84 to 3.11 Å away) move about 0.05 Å outwards, its 7 nearest Mg (at first 3.29 to 3.45 Å away) move about 0.05 Å inwards, and its 3 nearest Ti (at first 3.45 Å away) move about 0.05 Å inwards. At a charge of +1, with one unpaired electron and 77% of the atoms' spin on two N, one N atom nearby moves 2.6 Å, and then has 1 N at 1.32 Å. At a charge of +2, one N atom nearby moves 1.4 Å towards the site, and then has 1 N at 1.28 Å, while one other N atom moves 1.1 Å towards the site.", "At a charge of +1, HSE06 leaves a force of 1.2 eV/Å, net of any in the perfect cell, on an atom, so that state might gain up to some tenths of an eV by relaxing. With self-interaction taken out, the study in r²SCAN traps a hole 0.91 eV from the valence-band top, at a charge of −1. Methods can differ by half an eV or more on such a carrier, even on one structure.", "The study in r²SCAN has these doubts, which the hybrid hasn't tested. With the Fermi level at the valence-band top, Mg on Ba's site and a distant vacancy of Mg together cost 1.4 eV less, so there this vacancy may turn into such a pair.", "HSE06 often makes so wide a gap too narrow, by a few tenths of an eV or, in the widest, by over 2 eV, so levels may lie further from one edge or both than is given, and one just inside the true gap may be missed."]}, "run_times": {"this_property": ["Our DFT code, r²SCAN single point (9 atoms, 81 k-points): 16 s on 4 vCPUs (Intel Xeon).", "Our DFT code, HSE06 single point with band energies (9 atoms, 81 k-points, bands at 8 k-points): 83 s on 16 vCPUs (AMD EPYC).", "Our DFT code, r²SCAN single point with band energies (9 atoms, 192 k-points, bands at 4 k-points): 18 s on 4 vCPUs (Intel Xeon).", "Our DFT code, r²SCAN DFPT Γ-point phonons, permittivity and Born charges with their ground state (9 atoms, 144 k-points, further k-points of its own for the field's response): 22 s on 16 vCPUs (AMD EPYC).", "pydefect, finite-size charge corrections, 39 runs: 1 to 4 s each on 4 vCPUs (AMD EPYC), summing to 86 s.", "Its runs, timed or not, include those on the perfect crystal, and the semilocal search for the defect's structures."]}}